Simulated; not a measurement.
{"formula": "ZnIn2SnP4", "space_group": "I-42m", "property": "point defect", "of": {"defect": "Zn on In's site"}, "method": {"name": "r²SCAN supercell at one k-point, searched from several starting structures in PBEsol, corrected for its size, and set against HSE06's band edges", "program": "VASP 6.6.1, with our DFT code for the band edges and the permittivity, and pydefect 0.10.1 for the correction", "known_error": "This sort of defect wasn't checked systematically, but donors' levels deeper than 0.1 eV were 0.4 eV from measured ones on average, and anion vacancies' 0.6 eV; formation energies were 0.5 eV off for Schottky and Frenkel pairs, nearly all in halides, and a like calculation of neutral oxygen vacancies was 0.8 eV off."}, "notes": ["Charges from +1 to −1 were calculated, in a supercell of 48 atoms whose images lie 10.8 Å apart. There, at one mean-value k-point, away from Γ, VASP relaxed ten defect structures with PBEsol, and then, with r²SCAN, the best at each charge that the defect held. A relaxation stops, often at its first step in the second functional, once it is predicted to gain under 4 meV more in the first or 8 meV in the second, and that gain is counted. One that runs out of steps may have up to 50 meV left. The size correction (after Kumagai and Oba) uses a static permittivity of 12.8.", "Only the nearest neighbours are listed, so longer bonds may be left out."], "structure": {"cell": {"a": 5.775, "c": 11.587}, "sites": [["Zn", "2a", 0, 0, 0], ["In", "4d", 0, 0.5, 0.25], ["Sn", "2b", 0, 0, 0.5], ["P", "8i", 0.2401, 0.2401, 0.1189]], "relaxed_in": "r²SCAN", "starting_structure": "a calculated one, made by putting other elements into a structure from the Materials Project or the Crystallography Open Database and relaxing it with the learned potential PET-OMat"}, "values": {"host_band_gap_eV": 1.46, "stable_charges": [0, -1], "transition_levels": [{"charges": "0/-1", "above_valence_band_eV": 0.03, "below_conduction_band_eV": 1.42, "kind": "shallow acceptor"}], "formation_energy_with_fermi_level_at_valence_band_top_eV": {"+1": 1.52, "0": 0.87, "-1": 0.91}, "formation_energy_with_fermi_level_in_mid_gap_eV": 0.18, "growth_for_these_energies": {"favours_the_defect": "most", "chemical_potentials_from_elements_at_0_K_eV": {"Zn": -0.2, "In": -0.36}, "in_equilibrium_with": ["the phases into which the crystal would decompose, in its place", "solid InP from the Materials Project", "solid ZnP₂ from the Materials Project", "solid Zn₃P₂ from the Materials Project"]}, "opposite_growth": {"chemical_potentials_from_elements_at_0_K_eV": {"Zn": -0.89, "In": -0.65}, "in_equilibrium_with": ["the phases into which the crystal would decompose, in its place", "solid InP from the Materials Project", "solid ZnSnP₂ from the Materials Project", "solid SnP from our own calculations"], "adds_to_formation_energy_eV": 0.4}}, "ground_state": {"method": "r²SCAN", "program": "our DFT code", "energy_above_hull_meV_per_atom": 8, "magnetic_order": "none"}, "notes_on_the_results": {"notes": ["Aligned by the mean electrostatic potential, HSE06's valence-band top lies 0.26 eV below r²SCAN's, and its conduction-band bottom 0.12 eV above r²SCAN's, whose gap is 1.08 eV with the supercell's settings. These values leave out spin–orbit coupling, which narrows the ground state's gap by 0.03 eV. Unless it is said below, a deep level stays put while those edges move, so its depth changes by that edge's shift.", "The level (0/−1) is shallow: no deeper state of its hole was found by a search that began in PBEsol, and a hydrogen-like model with a calculated band mass of 0.41 free-electron masses binds it by roughly 0.034 eV. No positive state was found to be stable in the gap (though the crossing (+1/−1) lies only 0.31 eV inside the valence band).", "At a charge of −1, it has 4 P at 2.39 Å, where In had 4 P at 2.55 Å.", "At a charge of +1 it or the atoms near it can rearrange, but the best such structure that was found misses being stable by 0.65 eV where it comes nearest: it has 4 P at 2.29 to 2.44 Å, where In had 4 P at 2.55 Å, and lies 0.5 Å off the site, and 2 P atoms have moved 0.9 Å off their sites, and two P have formed a bond of 2.30 Å.", "These energies put the crystal 8 meV per atom above its competing phases of other formulas, which is within the functional's error, so it is taken as level with them, which narrows the chemical potentials' range or fixes them.", "With the Fermi level less than 0.55 eV below the conduction-band bottom its energy is below zero, so it would form until it had pushed the Fermi level back.", "The remaining notes are on the crystal's structure and ground state.", "At its size, the gap in r²SCAN is typically 20 to 40% too narrow, by our tests, and can be under half the real one."]}, "run_times": {"this_property": ["Our DFT code, r²SCAN single point (8 atoms, 75 k-points): 7 s on 4 vCPUs (AMD EPYC).", "Our DFT code, HSE06 single point with band energies (8 atoms, 75 k-points, bands at 3 k-points): 55 s on 16 vCPUs (AMD EPYC).", "Our DFT code, r²SCAN single point with band energies (8 atoms, 5×5×5 k-mesh, bands at 4 k-points): 8 s on 4 vCPUs (AMD EPYC).", "Our DFT code, r²SCAN DFPT Γ-point phonons, permittivity and Born charges with their ground state (8 atoms, 147 k-points, 8×8×8 k-mesh for the density and further k-points of its own for the field's response): 92 s on 16 vCPUs (AMD EPYC).", "pydefect, finite-size charge corrections, 9 runs: 2 to 3 s each on 4 vCPUs (AMD EPYC), summing to 26 s.", "Its runs, timed or not, include those on the perfect crystal, and any on an element, but not those behind its hull of competing phases."]}}